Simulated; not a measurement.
{"formula": "MoMn2GeN", "space_group": "P4/mbm", "property": "relaxed structure and formation energy", "method": {"name": "r²SCAN", "program": "dft", "known_error": "On magnetic metals in our tests, it missed measured formation enthalpies by 0.08 eV per atom and volumes by 2% on average. Its competing phases and elements may have used any of our builds. Put on one zero, their energies agreed within 0.13 meV per atom in nine of ten, but about one magnetic run in fifty ended in another state."}, "notes": ["A learned potential took the relaxation's first steps, and DFT finished it. No distortion of lower symmetry was looked for, except any that an order of spins or orbitals brings, so the crystal may be unstable against one.", "The hull is built from a list of measured and predicted phases of these elements, in the same method. Most of those were relaxed by a learned potential and then loosely by DFT, which in a few left the potential's cell as it was.", "In our tests the cohesive energies of 22 transition metals missed by 0.4 eV per atom on average, and a compound carries its elements' errors in proportion.", "The states at the Fermi level are averaged over about 0.1 eV.", "Our list of phases has no other structure of this formula, so none was compared.", "r²SCAN can give a metal moments that are too large, or that the real one lacks, and can choose the wrong order."], "values": {"formation_energy_eV_per_atom": -0.277, "energy_above_hull_meV_per_atom": 104, "cohesive_energy_eV_per_atom": 4.43, "band_gap_eV": 0.0, "states_at_fermi_level_per_eV_per_atom": 0.5, "unenhanced_sommerfeld_coefficient_mJ_per_K2_per_mol_of_atoms": 1.17, "density_g_per_cm3": 7.8, "volume_Å3_per_atom": 12.45, "magnetic_order": "antiferromagnetic", "kind_of_order_is_decided_in_this_method": true, "net_moment_μB_per_formula_unit": 0.0, "dimensions_of_bonding": 3, "is_polar": false, "nearest_neighbours_Å": {"Mn–N": 1.97, "Mo–N": 2.07, "Mn–Ge": 2.59}, "neighbours": {"Mo": "2 N at 2.07 Å (180° apart), 4 Ge at 2.74 Å and 8 Mn at 2.86 Å", "Mn": "2 N at 1.97 Å (158° apart), 4 Ge (2 at 2.59 and 2 at 3.11 Å), 5 Mn (4 at 2.79 and 1 at 3.12 Å) and 4 Mo at 2.86 Å", "Ge": "8 Mn (4 at 2.59 and 4 at 3.11 Å) and 4 Mo at 2.74 Å", "N": "4 Mn at 1.97 Å and 2 Mo at 2.07 Å [NMn₄Mo₂ octahedron]"}, "shortest_distances_of_other_pairs_Å": {"Mo–Mo": 3.88, "Ge–Ge": 3.88}, "lowest_mixture_of_other_formulas": [{"formula": "Mn3GeN", "space_group": "Cmcm", "share_of_atoms": 0.6, "formation_energy_eV_per_atom": -0.401, "structure_is_by_analogy": true}, {"formula": "Mo3Ge", "space_group": "Pm-3n", "share_of_atoms": 0.192, "formation_energy_eV_per_atom": -0.155, "structure_is_from": "the Materials Project"}, {"formula": "MnMoN2", "space_group": "P6_3/mmc", "share_of_atoms": 0.16, "formation_energy_eV_per_atom": -0.646, "structure_is_from": "our own calculations"}, {"formula": "MoGe2", "space_group": "Pnma", "share_of_atoms": 0.048, "formation_energy_eV_per_atom": -0.144, "structure_is_from": "the Materials Project"}], "energy_above_that_mixture_meV_per_atom": 104}, "structure": {"cell": {"a": 5.481, "c": 4.143}, "sites": [["Mo", "2a", 0, 0, 0], ["Mn", "4h", 0.2011, 0.7011, 0.5], ["Ge", "2d", 0, 0.5, 0], ["N", "2b", 0, 0, 0.5]], "relaxed_in": "r²SCAN", "before_relaxation": {"source": "a calculated one, made by putting other elements into a structure from the Materials Project or the Crystallography Open Database and relaxing it with the learned potential PET-OMat", "space_group": "P4/mbm", "cell": {"a": 5.306, "c": 4.191}, "sites": [["Mo", "2a", 0, 0, 0], ["Mn", "4h", 0.1915, 0.6915, 0.5], ["Ge", "2d", 0, 0.5, 0], ["N", "2b", 0, 0, 0.5]]}}, "notes_on_the_results": {"notes": ["The formation energy is relative to bcc Mo, antiferromagnetic δ-Mn (lower in r²SCAN than its usual form), diamond Ge and N₂ molecules."]}, "run_times": {"relaxation_and_ground_state": ["r²SCAN single point, 2 runs (10 atoms, spin-polarised): 18 s (72 k-points) and 43 s (350 k-points, light settings) on 4 vCPUs (AMD EPYC).", "r²SCAN relaxation, 4 runs (spin-polarised): from 16 s (10 atoms, 300 k-points, 8 steps) to 85 s (20 atoms, 160 k-points, 13 steps) on 16 vCPUs (AMD EPYC), summing to 2.4 min.", "r²SCAN single point, 9 runs (10 atoms): from 11 s (350 k-points, light settings) to 37 s (350 k-points, spin-polarised, light settings) on 4 vCPUs (AMD EPYC), summing to 3.3 min.", "r²SCAN single point, 10 runs (spin-polarised): from 8 s (10 atoms, 768 k-points) to 45 s (20 atoms, 180 k-points, light settings) on 16 vCPUs, summing to 3.3 min.", "r²SCAN single point with band energies (20 atoms, 384 k-points, bands at 108 k-points, spin-polarised): 40 s on 16 vCPUs (AMD EPYC).", "Together these used 2.0 vCPU-hours."]}}